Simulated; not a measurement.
{"formula": "Am7O12", "space_group": "R-3", "property": "electric field gradients and quadrupole couplings", "method": {"name": "r²SCAN", "program": "dft", "known_error": "In our tests on 74 crystals, none a known magnet or with a U, 83 quadrupole couplings lay typically 10% from the measured ones, but small ones can be far off, and in four salts with nearly degenerate d orbitals Fe's Mössbauer splittings were mostly 1.6 to 3 times too large."}, "notes": ["The gradients are for atoms at rest. Vzz is the tensor's principal value of largest size. A coupling is the size of eQVzz/h, for the isotope's tabulated quadrupole moment Q (Stone, IAEA, INDC(NDS)-0833, 2021). A site's number counts its element's sites in the structure's order.", "Spin–orbit coupling is left out, which can move the gradients at and beside Am. In our tests it moved some heavy elements' by next to nothing, and Bi's in Bi₂Se₃ by over half.", "The gradients are those of the magnetic state, whose order, uneven filling of the orbitals or slight distortion can give a site a gradient or an asymmetry that the structure's symmetry forbids. Where it makes a site's atoms differ, the largest is given. An NQR line leaves out the hyperfine field of that order, which would split it.", "The remaining notes are on the crystal's structure and ground state.", "Nearly all the compounds of Am from which the hull is built are copies of like elements' compounds, so a missing competing phase is likelier than usual.", "A partly filled 5f shell has several states in r²SCAN, and a calculation can end in one that is up to 0.1 eV per atom above the lowest, with another gap and another ranking of the magnetic orders. In our tests against measurement, r²SCAN bound trivalent americium too weakly, by about 0.8 eV for each Am atom, and tetravalent by 0.4. So it can make americium divalent where it really isn't.", "r²SCAN can give a metal moments that are too large, or that the real one lacks, and can choose the wrong order."], "caution": "The crystal's structure or ground state is in some doubt; see the notes after the results.", "values": {"sites": {"Am1": {"Vzz_1e21_V_per_m2": null}, "Am2": {"Vzz_1e21_V_per_m2": null}, "O1": {"Vzz_1e21_V_per_m2": 0.41, "asymmetry": 0.69, "Vzz_axis": "at right angles to c", "isotope": "17O", "quadrupole_coupling_size_MHz": 0.254, "highest_NQR_line_MHz": 0.071}, "O2": {"Vzz_1e21_V_per_m2": 1.2, "asymmetry": 0.61, "Vzz_axis": "at 14° to its shortest bond (to Am)", "isotope": "17O", "quadrupole_coupling_size_MHz": 0.741, "highest_NQR_line_MHz": 0.209}}}, "structure": {"cell": {"a": 10.171, "c": 9.513}, "sites": [["Am", "3a", 0, 0, 0], ["Am", "18f", 0.0472, 0.2562, 0.6544], ["O", "18f", 0.0326, 0.2234, 0.3993], ["O", "18f", 0.0416, 0.2119, 0.8933]], "relaxed_in": "r²SCAN", "starting_structure": "a guess, made by putting other elements into another crystal's structure, with its cell estimated from like compounds, by learned potentials and a fit to DFT's volumes"}, "ground_state": {"method": "r²SCAN", "program": "dft", "energy_above_hull_meV_per_atom": 0, "magnetic_order": "ferromagnetic"}, "notes_on_the_results": {"notes": ["In 10²¹ V/m², Vzz comes out as +67.3 (asymmetry 0.00) at Am1 and +19.0 (asymmetry 0.74) at Am2. That isn't given as a value, since the f shell may be partly filled, and this calculation can't be relied on for which of its orbitals are filled.", "By Löwdin's projections, O1's p orbital along the axis of Vzz holds 1.61 electrons, and the two across it 1.61 each on average; O2's p orbital along the axis of Vzz holds 1.58 electrons, and the two across it 1.63 each on average. These counts move charge from anions to cations, so they compare only between sites with like neighbours, and to about 0.03 electron. In our tests an imbalance of under 0.2 electron followed the gradient poorly.", "The remaining notes are on the crystal's structure and ground state.", "The ground state's moments on americium are the spins alone, without the orbital moments that spin–orbit coupling brings. The real moments on americium, and their order, may be quite different, or they may vanish.", "r²SCAN puts the filled 5f levels of americium too high and the empty ones too low, which can close a gap, and then makes its magnetic order unreliable. Such salts are usually insulators, so the real crystal may well have a gap.", "Spin–orbit coupling takes the ground state's density of states at the Fermi level from 0.39 to 0.55 per eV per atom. So large a change may come from a sharp peak, and is then unreliable."]}, "run_times": {"this_property": ["r²SCAN single point with electric field gradients, 2 runs (19 atoms, spin-polarised): 2.0 min (325 k-points) and 4.3 min (800 k-points) on 16 vCPUs (Intel Xeon).", "r²SCAN single point (19 atoms, 325 k-points, spin-polarised): 41 s on 16 vCPUs (AMD EPYC).", "Together these used 1.9 vCPU-hours."]}}